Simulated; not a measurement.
{"property": "capture of carriers at a defect's level", "host": "α-Al₂O₃", "formula": "Al2O3", "space_group": "R-3c", "defect": "C on a site of Al next to an interstitial H", "symbol": "C_Al–H_i", "level": "(-2/-3)", "method": "Every value is calculated by DFT, and not measured, in our plane-wave PAW DFT code. Each is under its method's name: the screened hybrid HSE06; DD-r²SCAN, which is r²SCAN with a share of 1/ε∞ = 0.322 of unscreened exact exchange; the middle-range hybrid HISS; or plain r²SCAN, whose gap is too narrow. The cell has 190 sites, on r²SCAN's lattice, with one mean-value k-point and smooth cutoffs centred on 510 eV (HSE06 and HISS) and 540 eV (DD-r²SCAN and r²SCAN). Each charge's start came from a search of many sites, shapes and spins in r²SCAN and HSE06, on an earlier build. HSE06 relaxed those starts. To find two states that a downhill path joins, one charge's structure is then given the other charge and relaxed. Each method relaxed both states at those spins, and followed each along the line through the minima, with closed shells kept unpolarised. Lower electronic states were searched for at both minima's structures, and not at the other points. The points take a looser SCF tolerance than the default, which moved a test's energy by under 0.2 meV. Where the carrier leaves its orbital on the defect, the difference of the two curves is extended as a straight line. Levels have Kumagai and Oba's correction (Phys. Rev. B 89, 195205), and count from that method's own band edges. The ions beyond the cell are added, as a second vibration that a point charge displaces, to the relaxation energies, Huang–Rhys factors, light, barriers and cross-sections. Cross-sections follow Alkauskas, Yan and Van de Walle (Phys. Rev. B 90, 075202), on each method's anharmonic curves. All take HSE06's electron–phonon coupling with the bands within 26 meV of the edge, uncorrected for the cell's charge, and a point charge's Sommerfeld factor at HSE06's harmonic mean mass. That analysis is by our own code. There is no spin–orbit coupling, dispersion term, vibrational entropy or narrowing of the gap by vibrations.", "lab_check": {"result": "This kind missed most of the marks that were set before it was compared with measurements. Only its levels passed. The figures are HSE06's, mostly for Si, Ge and GaN, and no gate oxide or silicon nitride was checked.", "levels": "Passed in HSE06 and DD-r²SCAN, and missed in the other two. 55 of 57 were found, and missed by 0.13 eV on average (10% of the gap), and by up to 0.67. DD-r²SCAN's missed by 0.13, HISS's by 0.18 and r²SCAN's by 0.28. Differences within a host missed by 0.14 eV, which is 90% of their mean size, though those over 0.2 eV had the right sign in 93% of pairs. The only three in oxides (Ga₂O₃ and ZnO) were all about 0.4 eV too shallow (34 to 71% of their depth). HSE06's gaps of GaN and AlN are 8% too narrow, and the other hybrids' 5 to 16% too wide. Oxides' gaps may be further off.", "relaxation_energies": "Missed. 20 were too large by 0.17 eV on average (53% of the measured mean), as an offset and not a factor, and the other hybrids' were larger still. In GaN about 0.07 eV of that comes from how the measured ones are defined. Changes within a host were good to 28%, and those over 0.1 eV had the right sign in 96% of pairs. Ten phonon energies were 37% too low, largely as they leave out the ions beyond the cell.", "light": "Missed. All 16 energies were too low, by 0.45 eV on average (17%; DD-r²SCAN's missed by 12% and HISS's by 11%) and by up to 1.3 in ZnO, though changes over 0.2 eV within a host all had the right sign. Ten widths in GaN were within 11% on average, but their order was unreliable.", "cross_sections": "Missed badly. 30 of 44 got a value. The 16 that release under three times their relaxation energy were off by a median factor of 10, and by up to 10⁵. The other 14 were off by a median factor of about 6,000, and by up to 10¹⁰ or more, nearly all too low, as were all 7 at attractive centres.", "barriers": "Missed. The cross-sections' own had a value for only 11, which missed by 0.02 eV on average, or as much as their size. Of the 16 classical barriers on the curves, 8 were under 0.1 eV, and the rest were 0.12 to 2.3 eV. So a high barrier or a small cross-section here doesn't show that the real capture is slow."}, "known_error": "A random sample, of 69 levels of 25 defects, was repeated in HSE06 in a cell about twice as large, at one k-point. In gaps over 2 eV the levels moved by 0.3% of the gap on average, the relaxation energies by 1.5% of their mean and the barriers by 5% of theirs. In narrower gaps those were 1.3%, 7% and 27%, the last mostly in a few cases. Cross-sections typically moved under twofold, but at worst by over 10⁵ (in Ge). By the later, fuller set of those repeats, about one in nine distances between the minima, and one in seven Huang–Rhys factors, moved by 10% or more. Searching 26 crossings in all coordinates changed their barriers by about 20% of their mean, and lowered 5 by over 0.1 eV. In a small cell, VASP's HSE06 repeated 172 sums of the two relaxation energies to 0.3% of their mean in the wider gaps, and to 0.5% in the narrower. In one more it ended in another electronic state, and was 55% higher. A barrier that rests on an extended curve is rough. Searching 61 defects again, with three times the random moves, found a lower state at 7 of their 183 stable charges (4%).", "definitions": "Q is the mass-weighted distance along the straight line from the higher charge's minimum (x = 0) to the lower's (x = 1). A charge's relaxation energy is its energy at the other's structure above its own minimum. Its phonon energy is from the cell's curvature along Q about that minimum, and its Huang–Rhys factor counts the phonons in its relaxation. A barrier on the curves is the least classical energy at which the two states meet, with the carrier at its band's edge. Tunnelling or a crossing off the line can make a real activation energy far lower, and a repulsive centre's field adds to it. Marcus's is (released − λ)²/4λ, for the mean relaxation energy λ, where the two are within twofold. A capture is inverted if it releases more than the final charge's relaxation energy. Light's energies are vertical ones, between the level and that band's edge. They're given where they lie in the gap and both charges keep the carrier on the defect, and don't show that it glows. A width is at half height, for a Gaussian. It takes one vibration along the line for all those in the cell, and so is narrower than they would give wherever soft and stiff ones both take part. A cross-section is for direct capture by many phonons alone, into one final structure, and is the coefficient over √(3kT/m), with the density-of-states mass. It leaves out capture through excited or hydrogen-like states, other vibrations, Auger capture and light, so a real one can be far larger. The carrier is taken to be in its band, though many oxides trap holes by themselves. A host's atom between the sites, with an empty site beside it, has sometimes just swung aside by about 1 Å, with its bonds whole. A small v is a vacancy.", "notes_with_values_in_HSE06_unless_they_name_another_method": ["Some of these results are doubtful; see the notes after them."], "band_gap_eV": {"HSE06": 8.11, "DD-r²SCAN": 10.15, "HISS": 9.45, "r²SCAN": 7.15}, "level_above_valence_band_eV": {"HSE06": 5.73, "DD-r²SCAN": 6.69, "HISS": 6.35, "r²SCAN": 4.85}, "distance_between_the_minima_u½Å": {"HSE06": 1.75, "DD-r²SCAN": 1.73, "HISS": 1.74, "r²SCAN": 1.73}, "longest_move_of_an_atom_Å": {"HSE06": 0.23, "DD-r²SCAN": 0.22, "HISS": 0.22, "r²SCAN": 0.23}, "part_of_each_relaxation_energy_from_ions_beyond_the_cell_eV": 0.39, "states": [{"charge": -2, "net_spin_μB": 0, "structure_in_HSE06": "One H lies between the sites, with 1 C at 1.08 Å and 3 O at 1.88 to 1.97 Å. One C lies 0.62 Å from a 4-fold site of O, with 1 H at 1.08 Å, 1 O at 1.27 Å and 1 Al at 1.99 Å. A 6-fold site of Al is empty, 1.07 Å from the H and 1.66 Å from the C. Those two atoms are 1.08 Å apart. Of the host's other atoms, these have drawn apart: O–Al from 1.97 to 2.69 Å.", "relaxation_energy_eV": {"HSE06": 1.78, "DD-r²SCAN": 1.86, "HISS": 1.88, "r²SCAN": 1.69}, "phonon_energy_meV": {"HSE06": 62, "DD-r²SCAN": 65, "HISS": 64, "r²SCAN": 61}, "Huang_Rhys_factor": {"HSE06": 26.0, "DD-r²SCAN": 26.0, "HISS": 27.0, "r²SCAN": 25.0}}, {"charge": -3, "net_spin_μB": 1, "structure_in_HSE06": "One H lies between the sites, with 1 C at 1.07 Å and 3 O at 1.96 to 2.04 Å. One C lies 0.53 Å from a 4-fold site of O, with 1 H at 1.07 Å, 1 O at 1.37 Å and 3 Al at 1.93 to 2.26 Å. A 6-fold site of Al is empty, 1.01 Å from the H and 1.70 Å from the C. Those two atoms are 1.07 Å apart. Of the host's other atoms, these have drawn apart: O–Al from 1.97 to 2.73 Å.", "relaxation_energy_eV": {"HSE06": 1.75, "DD-r²SCAN": 1.82, "HISS": 1.82, "r²SCAN": 1.71}, "phonon_energy_meV": {"HSE06": 63, "DD-r²SCAN": 65, "HISS": 65, "r²SCAN": 62}, "Huang_Rhys_factor": {"HSE06": 25.0, "DD-r²SCAN": 26.0, "HISS": 26.0, "r²SCAN": 25.0}}], "electron_capture": {"reaction": "C_Al–H_i(-2) + e⁻ → C_Al–H_i(-3)", "centre": "repulsive", "energy_released_eV": {"HSE06": 2.39, "DD-r²SCAN": 3.46, "HISS": 3.09, "r²SCAN": 2.3}, "barrier_on_the_curves_eV": {"HSE06": 0.06, "r²SCAN": 0.05}, "Marcus's_barrier_eV": {"HSE06": 0.06, "DD-r²SCAN": 0.35, "HISS": 0.21, "r²SCAN": 0.05}, "emitted_light_eV": {"HSE06": 0.64, "DD-r²SCAN": 1.63, "HISS": 1.27, "r²SCAN": 0.59}, "its_width_at_0_K_eV": {"DD-r²SCAN": 0.84, "HISS": 0.83}, "absorbed_light_that_frees_the_carrier_eV": {"HSE06": 4.17, "DD-r²SCAN": 5.32, "HISS": 4.98, "r²SCAN": 3.98}, "doubts_on_the_cross_section": "With the coupling at C_Al–H_i(-2) instead, HSE06 gives 3.1e-22 cm².", "direct_multiphonon_cross_section_at_300_K_cm²": {"HSE06": 1.9e-20, "DD-r²SCAN": 4.3e-23, "HISS": 6.5e-22, "r²SCAN": 2.3e-20}, "its_range_among_the_hybrids_in_decades": 2.6, "in_HSE06": {"coupling_eV_per_u½Å": 0.01, "coupling_taken_at": "C_Al–H_i(-3)", "Sommerfeld_factor_at_300_K": 0.00023, "coefficient_at_300_K_cm³_per_s": 3.6e-13, "cross_section_cm²": {"150 K": 1.3e-21, "450 K": 7.2e-20}, "its_activation_energy_near_300_K_eV": 0.09}}, "hole_capture": {"reaction": "C_Al–H_i(-3) + h⁺ → C_Al–H_i(-2)", "centre": "attractive", "energy_released_eV": {"HSE06": 5.73, "DD-r²SCAN": 6.69, "HISS": 6.35, "r²SCAN": 4.85}, "barrier_on_the_curves_eV": {"HSE06": "over 2.5", "DD-r²SCAN": "over 2.5", "HISS": "over 2.5"}, "Marcus's_barrier_eV": {"HSE06": 2.22, "DD-r²SCAN": "over 2.5", "HISS": "over 2.5", "r²SCAN": 1.47}, "emitted_light_eV": {"HSE06": 3.95, "DD-r²SCAN": 4.83, "HISS": 4.47, "r²SCAN": 3.17}, "its_width_at_0_K_eV": {"HSE06": 0.83, "DD-r²SCAN": 0.86, "HISS": 0.87, "r²SCAN": 0.79}, "absorbed_light_that_frees_the_carrier_eV": {"HSE06": 7.48, "DD-r²SCAN": 8.52, "HISS": 8.18, "r²SCAN": 6.56}, "doubts_on_the_cross_section": "In HSE06 the capture releases over three times its relaxation energy, where one vibration gives far too little, and other routes usually take over. An attractive centre often captures much faster through its hydrogen-like states.", "direct_multiphonon_cross_section_at_300_K_cm²": {"HSE06": "under 1e-24", "DD-r²SCAN": "under 1e-24", "HISS": "under 1e-24", "r²SCAN": "under 1e-24"}, "in_HSE06": {"coupling_eV_per_u½Å": 0.0063, "coupling_taken_at": "C_Al–H_i(-2)", "Sommerfeld_factor_at_300_K": 46.0}}, "agreement_between_methods": {"the_level_lies": {"in the gap's upper half": "HSE06, DD-r²SCAN, HISS and r²SCAN"}, "the_lower_barrier_on_the_curves_is": {"the electron's": "HSE06, DD-r²SCAN, HISS and r²SCAN"}, "the_electron's_capture_is": {"inverted": "HSE06, DD-r²SCAN, HISS and r²SCAN"}, "the_hole's_capture_is": {"inverted": "HSE06, DD-r²SCAN, HISS and r²SCAN"}, "range_of_λ_among_the_hybrids_as_percent_of_its_mean": 5}, "atoms_in_HSE06": {"orbital_that_takes_the_carrier": "By Löwdin's projections at x = 0.5 and one k-point, which can make like atoms differ, it has 64% on C1 (mostly p), 17% on O1 (mostly p) and 5% on O7 (mostly p), and 0% on the half of the atoms that is furthest from the defect.", "bonds_and_near_distances_that_change_most_Å_from_-2_to_-3": ["O1–Al3 2.168 → 1.934", "Al3–C1 2.464 → 2.263", "Al2–C1 2.307 → 2.138", "O1–C1 1.267 → 1.372", "Al2–O8 1.840 → 1.934", "Al3–O9 1.823 → 1.909"], "columns": "atom | place at x = 0, in Å from the defect's middle | move to x = 1, in Å | moments at x = 0 and 1, in μB | Bader charges likewise", "nearest_atoms": ["H1 | -0.33 -0.02 -0.31 | 0.10 -0.01 0.07 | 0.00 0.03 | 0.18 0.11", "C1 | 0.74 0.13 -0.43 | 0.09 0.01 0.04 | 0.00 0.50 | 0.28 -0.38", "O1 | 1.44 -0.56 0.37 | 0.16 0.03 0.16 | 0.00 0.17 | -1.43 -1.45", "O2 | -1.47 1.47 -0.15 | -0.01 0.00 0.00 | 0.00 0.01 | -1.69 -1.70", "O3 | -1.19 -1.78 -0.12 | -0.01 -0.01 -0.01 | 0.00 0.00 | -1.69 -1.70", "Al1 | 1.92 1.31 -1.51 | 0.01 -0.02 0.02 | 0.00 0.03 | 2.56 2.55", "O4 | -1.94 -0.11 2.19 | -0.01 0.00 0.01 | 0.00 0.00 | -1.71 -1.71", "O5 | 0.41 1.22 2.17 | -0.02 0.01 0.02 | 0.00 0.01 | -1.70 -1.70", "O6 | 0.32 -1.52 2.31 | -0.03 -0.01 0.02 | 0.00 0.00 | -1.70 -1.70", "Al2 | 2.08 -1.67 -0.97 | -0.06 0.11 0.05 | 0.00 0.05 | 2.59 2.58", "O7 | 0.53 -1.47 -2.22 | -0.02 -0.07 -0.10 | 0.00 0.05 | -1.69 -1.72", "Al3 | 1.98 1.30 1.34 | -0.06 -0.08 -0.07 | 0.00 0.04 | 2.58 2.59", "O8 | 2.75 -2.78 -2.28 | -0.02 0.02 0.02 | 0.00 0.00 | -1.73 -1.73", "O9 | 2.72 2.78 2.09 | -0.02 -0.02 -0.01 | 0.00 0.00 | -1.73 -1.73"]}, "curves_in_HSE06": {"columns": "x | Q in u½Å | the cell's energy in eV above its own minimum, of C_Al–H_i(-2) | of C_Al–H_i(-3). Brackets mark a point that the curve leaves out, as one charge's electrons are changing their state there or before it, and a dash one that wasn't obtained.", "points": ["-1.33 | -2.33 | 2.607 | –", "-0.98 | -1.72 | 1.405 | (4.831)", "-0.65 | -1.13 | 0.604 | 3.558", "-0.32 | -0.55 | 0.142 | 2.311", "0.00 | 0.00 | 0.000 | 1.356", "0.25 | 0.44 | 0.088 | 0.773", "0.50 | 0.88 | 0.350 | 0.348", "0.75 | 1.31 | 0.782 | 0.088", "1.00 | 1.75 | 1.383 | 0.000", "1.32 | 2.30 | 2.379 | 0.146", "1.64 | 2.87 | 3.654 | 0.607", "1.96 | 3.44 | 5.179 | 1.407", "2.30 | 4.03 | 6.980 | 2.605"]}, "host_crystal": {"primitive_cell_Å": ["-4.7596 0.0000 0.0000", "2.3798 -4.1219 0.0000", "-2.3798 1.3740 4.3321"], "supercell_matrix": [[-2, -3, -1], [0, 2, -1], [3, 0, -1]], "nearest_image_Å": 12.7, "means_over_directions_in_r²SCAN": {"optical_permittivity": 3.1, "static_permittivity": 10.1, "mean_longitudinal_optical_phonon_meV": 108}, "masses_of_one_band_and_valley_in_HSE06": {"electron": {"density_of_states": 0.38, "harmonic_mean": 0.38}, "hole": {"density_of_states": 2.1, "harmonic_mean": 0.9}}}, "notes_on_the_results": {"notes_with_values_in_HSE06_unless_they_name_another_method": ["This C_Al–H_i(-2) lies 0.77 eV above the lowest that was found at that charge, and so is metastable. The level between the two charges' lowest states is at 6.50 eV from the valence band's edge.", "The search for starts, in HSE06 or r²SCAN, met a state a little under its own lowest C_Al–H_i(-3), at this charge or another, in which the host had rearranged further or another defect had formed. That state wasn't taken as a start."]}, "run_times": ["HSE06 relaxation and search for lower electronic states in our DFT code, 4 runs (191 atoms): 22 to 37 s each on one H100.", "HSE06 in our DFT code: both charges' relaxations, the points of both curves, and the searches for lower electronic states (191 atoms): 144 s on one H100.", "HSE06 relaxation of the perfect supercell, and band edges in the primitive cell, in our DFT code (190 atoms): 22 s on one H200.", "HSE06 electron–phonon couplings with the band edges in our DFT code (191 atoms): 115 s on one H100.", "DD-r²SCAN in our DFT code: both charges' relaxations, the points of both curves, and the searches for lower electronic states (191 atoms): 224 s on one H100.", "DD-r²SCAN relaxation of the perfect supercell, and band edges in the primitive cell, in our DFT code (190 atoms): 14 s on one H200.", "HISS in our DFT code: both charges' relaxations, the points of both curves, and the searches for lower electronic states (191 atoms): 281 s on one H100.", "HISS relaxation of the perfect supercell, and band edges in the primitive cell, in our DFT code (190 atoms): 28 s on one H200.", "r²SCAN in our DFT code: both charges' relaxations, the points of both curves, and the searches for lower electronic states (191 atoms): 757 s on 32 vCPUs (AMD EPYC 9755).", "r²SCAN relaxation of the perfect supercell, and band edges in the primitive cell, in our DFT code (190 atoms): 12 s on 32 vCPUs (AMD EPYC)."]}